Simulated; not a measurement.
{"material": "amorphous Ta₀.₉Sm₀.₁O₂.₄ on monolayer WS₂", "family": "amorphous insulators on monolayer channels", "design": {"channel": "WS2", "host": "Ta", "guest": "Sm", "share": 0.1, "nitrogen": 0}, "what": "one cell of amorphous Ta₀.₉Sm₀.₁O₂.₄", "formula": "Sm3Ta27O72", "method": "Quenched from the melt with the learned potential PET-MAD, which also gave the vibrations, and relaxed with its cell in r²SCAN (our DFT code). The gap with vibrations is from one snapshot, so its difference from the gap at rest is noisy. A gap is at Γ. It passes over one filled level for every 20 anions, and up to as many empty ones that are spread over fewer than ten atoms. The optical permittivity is from r²SCAN in VASP.", "check_against_measurements": {"summary": "This method failed its check, against 20 barriers for holes by photoemission on MoS₂ and WS₂ of one or more layers. A change of insulator was 1.31 eV off (root mean square), where 0.5 was allowed and predicting no change gives 1.28. The values were 1.0 eV off, and the worst, one each of TiO₂ and ZnO, 2.5 eV. Three changes of channel on silica were 0.95 eV off, against 0.57. Six conduction edges by internal photoemission were from 0.4 eV too low to 1.4 eV too high. These figures are from before hydrogen was tethered to the anions in the melt. The channel's gap, which the barrier for electrons subtracts, is unchecked, as are the density, the permittivity and the bonds.", "properties": {}}, "known_limit": "Where our DFT code holds a lanthanide's 4f shell in the core, it uses pslibrary's PAW files with an added f projector. That projector was set by agreement with VASP, so a repeat in VASP isn't wholly independent.", "caveats": ["The learned potential treated Sm as Y. DFT has Sm with its 4f shell in the core, so the edges leave out any 4f levels.", "By our own rule, a cell is partly crystallised if its cations' strongest Bragg peak is over half a perfect crystal's. Glassy ones have 0.15 to 0.4 of it, and some lie between.", "The hybrid's gaps of these glasses can miss those of real films by about 2 eV either way. Silica's is 9.9 eV against a measured 8.9 (Afanas'ev and Stesmans, 2000)."], "quench_ps": 13.8, "partly_crystallised": false, "density_g_cm3": 6.834, "optical_permittivity_zz": 3.919, "gap_ev": {"r2scan": 4.067, "hse06": 5.127, "dielectric_dependent_pbe0": 5.941, "dielectric_dependent_pbe0_with_vibrations": 5.516}, "cations": {"Sm": {"anions_around": 7.0, "median_bond_angstrom": 2.393}, "Ta": {"anions_around": 5.37, "median_bond_angstrom": 1.94}}, "largest_force_left_ev_angstrom": 0.267, "structure_from_learned_potential": {"lattice_angstrom": [[11.715, 0.0, 0.0], [0.0, 11.715, 0.0], [0.0, 0.0, 11.715]], "sites_fractional": [["O", 0.1659, 0.4448, 0.6666], ["O", 0.841, 0.2755, 0.6701], ["O", 0.7653, 0.3663, 0.1635], ["O", 0.4657, 0.2603, 0.9482], ["Ta", 0.5325, 0.0262, 0.1516], ["Ta", 0.2054, 0.3402, 0.7762], ["O", 0.0977, 0.2848, 0.0583], ["Ta", 0.304, 0.9498, 0.3139], ["O", 0.6592, 0.1134, 0.0827], ["O", 0.9347, 0.9328, 0.2718], ["Ta", 0.2436, 0.0335, 0.7746], ["O", 0.1307, 0.5167, 0.1436], ["O", 0.2502, 0.2086, 0.6896], ["O", 0.651, 0.0926, 0.8516], ["O", 0.4022, 0.1037, 0.116], ["Ta", 0.5311, 0.6859, 0.539], ["Ta", 0.8931, 0.8393, 0.8877], ["Ta", 0.9828, 0.9593, 0.6227], ["O", 0.6925, 0.2491, 0.4907], ["Ta", 0.1977, 0.7894, 0.9123], ["O", 0.6854, 0.9666, 0.482], ["O", 0.5566, 0.1057, 0.2966], ["O", 0.5154, 0.9259, 0.0091], ["Sm", 0.3065, 0.249, 0.0506], ["O", 0.729, 0.6332, 0.1799], ["O", 0.2157, 0.2486, 0.4686], ["O", 0.8921, 0.1679, 0.0725], ["O", 0.352, 0.7287, 0.933], ["O", 0.9696, 0.4191, 0.5619], ["O", 0.5705, 0.286, 0.7157], ["O", 0.164, 0.8061, 0.0622], ["O", 0.7429, 0.5015, 0.5212], ["O", 0.2479, 0.8493, 0.7422], ["Ta", 0.5235, 0.1815, 0.828], ["O", 0.2865, 0.8377, 0.4223], ["O", 0.9954, 0.6178, 0.4333], ["O", 0.4332, 0.9095, 0.2332], ["O", 0.6542, 0.8964, 0.1955], ["O", 0.0885, 0.0374, 0.7224], ["O", 0.4959, 0.1097, 0.5318], ["O", 0.2867, 0.3121, 0.224], ["Ta", 0.0556, 0.5877, 0.2802], ["Ta", 0.4791, 0.4111, 0.6614], ["Sm", 0.83, 0.6729, 0.5237], ["O", 0.8156, 0.9713, 0.9494], ["O", 0.1046, 0.8735, 0.5616], ["O", 0.0733, 0.7402, 0.2479], ["Ta", 0.8345, 0.9436, 0.4026], ["O", 0.2406, 0.9526, 0.9152], ["Ta", 0.2512, 0.8067, 0.5839], ["Ta", 0.0673, 0.5461, 0.5709], ["O", 0.047, 0.8127, 0.8504], ["O", 0.8915, 0.8478, 0.5272], ["O", 0.7591, 0.2844, 0.9083], ["O", 0.8105, 0.7107, 0.8483], ["O", 0.6644, 0.7046, 0.6172], ["O", 0.9331, 0.4754, 0.0068], ["O", 0.5531, 0.7125, 0.3818], ["Ta", 0.0997, 0.4773, 0.9912], ["Ta", 0.8042, 0.5019, 0.1081], ["O", 0.1709, 0.9595, 0.2336], ["O", 0.7716, 0.7837, 0.3608], ["O", 0.9191, 0.5412, 0.2247], ["Sm", 0.8699, 0.2249, 0.2492], ["O", 0.0431, 0.367, 0.838], ["O", 0.4056, 0.0831, 0.7902], ["O", 0.146, 0.4774, 0.3755], ["O", 0.9709, 0.6321, 0.6524], ["Ta", 0.6481, 0.7508, 0.2514], ["O", 0.9329, 0.1684, 0.8624], ["O", 0.0559, 0.0165, 0.0519], ["O", 0.4754, 0.538, 0.553], ["O", 0.7798, 0.0911, 0.3398], ["O", 0.8827, 0.9197, 0.7422], ["O", 0.0526, 0.2412, 0.2839], ["O", 0.3255, 0.0864, 0.3884], ["Ta", 0.7694, 0.1237, 0.9676], ["O", 0.8174, 0.4828, 0.7845], ["O", 0.5934, 0.7123, 0.8867], ["Ta", 0.0396, 0.8805, 0.1547], ["O", 0.9339, 0.8138, 0.0502], ["Ta", 0.6291, 0.111, 0.4388], ["O", 0.5235, 0.7091, 0.1337], ["O", 0.1362, 0.6131, 0.9233], ["O", 0.2906, 0.0143, 0.6076], ["O", 0.5823, 0.5131, 0.753], ["O", 0.421, 0.781, 0.5972], ["Ta", 0.0424, 0.1582, 0.9819], ["Ta", 0.6971, 0.5856, 0.8365], ["Ta", 0.4938, 0.7711, 0.9925], ["Ta", 0.8153, 0.3635, 0.5198], ["O", 0.2037, 0.6577, 0.5752], ["Ta", 0.8759, 0.3335, 0.8093], ["O", 0.9267, 0.0517, 0.5054], ["O", 0.8671, 0.3532, 0.376], ["O", 0.237, 0.3971, 0.9334], ["O", 0.1896, 0.1694, 0.8903], ["O", 0.6982, 0.5226, 0.98], ["Ta", 0.1756, 0.32, 0.3335], ["O", 0.3608, 0.4058, 0.7619], ["Ta", 0.3375, 0.1585, 0.5392], ["O", 0.4131, 0.3094, 0.5554]]}, "structure_after_r2scan": {"lattice_angstrom": [[12.051, -0.34, -0.069], [-0.34, 11.152, 0.242], [-0.069, 0.242, 11.748]], "sites_fractional": [["O", 0.1482, 0.4137, 0.6728], ["O", 0.8487, 0.2692, 0.6767], ["O", 0.77, 0.3579, 0.1576], ["O", 0.4019, 0.2629, 0.8976], ["Ta", 0.5521, 0.0347, 0.1579], ["Ta", 0.251, 0.3482, 0.7779], ["O", 0.1041, 0.3007, 0.0567], ["Ta", 0.3058, 0.96, 0.3009], ["O", 0.6958, 0.1154, 0.1108], ["O", 0.9536, 0.9569, 0.2577], ["Ta", 0.2486, 0.0365, 0.763], ["O", 0.1229, 0.5254, 0.1541], ["O", 0.2936, 0.2036, 0.6868], ["O", 0.6283, 0.1188, 0.893], ["O", 0.4451, 0.1348, 0.1083], ["Ta", 0.5526, 0.7369, 0.5502], ["Ta", 0.8961, 0.8549, 0.8837], ["Ta", 0.9943, 0.952, 0.6165], ["O", 0.707, 0.1754, 0.5355], ["Ta", 0.1959, 0.7913, 0.9089], ["O", 0.6232, 0.8993, 0.5136], ["O", 0.5742, 0.0972, 0.3102], ["O", 0.5258, 0.9328, 0.0193], ["Sm", 0.291, 0.2305, 0.053], ["O", 0.7199, 0.6162, 0.1862], ["O", 0.2096, 0.2387, 0.4648], ["O", 0.9018, 0.1858, 0.0629], ["O", 0.3491, 0.7444, 0.9491], ["O", 0.9227, 0.4472, 0.5512], ["O", 0.5551, 0.2658, 0.7023], ["O", 0.1619, 0.8125, 0.0606], ["O", 0.6739, 0.436, 0.5503], ["O", 0.2469, 0.8455, 0.746], ["Ta", 0.5015, 0.1732, 0.8234], ["O", 0.2729, 0.8455, 0.4169], ["O", 0.009, 0.6317, 0.4442], ["O", 0.4331, 0.9182, 0.2313], ["O", 0.6541, 0.893, 0.2016], ["O", 0.1, 0.0434, 0.7054], ["O", 0.4867, 0.0936, 0.5305], ["O", 0.2696, 0.3117, 0.2229], ["Ta", 0.05, 0.5973, 0.2893], ["Ta", 0.5125, 0.4226, 0.6243], ["Sm", 0.8404, 0.6331, 0.5755], ["O", 0.8011, 0.9717, 0.9448], ["O", 0.1041, 0.851, 0.5733], ["O", 0.0712, 0.7597, 0.2504], ["Ta", 0.8685, 0.9148, 0.3888], ["O", 0.2421, 0.9699, 0.912], ["Ta", 0.2578, 0.8126, 0.5818], ["Ta", 0.0796, 0.5392, 0.5735], ["O", 0.0472, 0.8266, 0.8548], ["O", 0.8873, 0.8298, 0.5378], ["O", 0.7639, 0.3063, 0.9096], ["O", 0.8132, 0.7222, 0.842], ["O", 0.6695, 0.6923, 0.6511], ["O", 0.9399, 0.5063, 0.0179], ["O", 0.564, 0.709, 0.3899], ["Ta", 0.0953, 0.4786, 0.0019], ["Ta", 0.8066, 0.5067, 0.1086], ["O", 0.1887, 0.994, 0.2039], ["O", 0.784, 0.7706, 0.3509], ["O", 0.9148, 0.547, 0.2368], ["Sm", 0.8503, 0.1938, 0.2478], ["O", 0.0154, 0.3703, 0.8711], ["O", 0.4173, 0.04, 0.7811], ["O", 0.1352, 0.4755, 0.3858], ["O", 0.0078, 0.6224, 0.6723], ["Ta", 0.6461, 0.7376, 0.255], ["O", 0.9095, 0.1649, 0.8556], ["O", 0.0595, 0.0378, 0.0264], ["O", 0.4892, 0.573, 0.5556], ["O", 0.7684, 0.0316, 0.3705], ["O", 0.8901, 0.9396, 0.7382], ["O", 0.033, 0.2461, 0.2863], ["O", 0.3374, 0.1001, 0.3719], ["Ta", 0.7728, 0.1324, 0.9659], ["O", 0.8089, 0.5076, 0.7567], ["O", 0.5849, 0.717, 0.8851], ["Ta", 0.0523, 0.8962, 0.1375], ["O", 0.9364, 0.8266, 0.0495], ["Ta", 0.6186, 0.0608, 0.4617], ["O", 0.5238, 0.701, 0.1379], ["O", 0.1432, 0.6208, 0.9201], ["O", 0.286, 0.0061, 0.5933], ["O", 0.5822, 0.4926, 0.7648], ["O", 0.4204, 0.7933, 0.6008], ["Ta", 0.0325, 0.1875, 0.957], ["Ta", 0.6836, 0.6004, 0.829], ["Ta", 0.4941, 0.7729, 0.9973], ["Ta", 0.7901, 0.3328, 0.5311], ["O", 0.214, 0.6474, 0.5737], ["Ta", 0.8688, 0.3584, 0.8043], ["O", 0.9619, 0.0386, 0.4839], ["O", 0.8209, 0.3198, 0.3828], ["O", 0.2368, 0.4166, 0.922], ["O", 0.1781, 0.1914, 0.866], ["O", 0.7124, 0.5327, 0.9727], ["Ta", 0.1629, 0.3187, 0.3312], ["O", 0.3773, 0.4264, 0.7161], ["Ta", 0.3429, 0.1661, 0.5266], ["O", 0.4281, 0.3184, 0.5231]]}, "run_times": ["r²SCAN and HSE06 on the channel in our DFT code, 2 runs (3 to 12 atoms): 22 to 28 s each on 16 vCPUs (AMD EPYC, Intel Xeon).", "melt, quench and vibrations of the glass with PET-MAD, 6 runs (102 atoms): 1,715 to 2,418 s each on 4 vCPUs (AMD EPYC).", "r²SCAN relaxation of the glass in our DFT code, 6 runs (102 atoms): 250 to 516 s each on 16 vCPUs (AMD EPYC, Intel Xeon).", "levels of the glass in our DFT code, once with HSE06 and twice with dielectric-dependent PBE0, 6 runs (102 atoms): 305 to 469 s each on 16 vCPUs (AMD EPYC, Intel Xeon).", "melt and quench of the film with PET-MAD, 16 runs (114 atoms): 1,420 to 2,032 s each on 4 vCPUs (AMD EPYC).", "relaxation of the sheet on the film with PET-MAD and D3, 16 runs (150 atoms): 316 to 597 s each on 4 vCPUs (AMD EPYC).", "r²SCAN+rVV10 relaxation of the stack in our DFT code, 16 runs (150 atoms): 61 to 243 s each on 16 vCPUs (AMD EPYC, Intel Xeon)."]}